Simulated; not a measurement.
{"formula": "Mg2IrAg", "space_group": "Fm-3m", "property": "plasma frequency and Fermi velocity", "method": {"name": "r²SCAN", "program": "The DFT code and BoltzTraP2 26.3.1", "known_error": "In our tests on 28 metals, its plasma frequencies missed the measured ones by 13% in the median and were mostly too high, most of all in the magnets Fe and FeSn, at 1.7 and 2.6 times the measured."}, "notes": ["BoltzTraP2 interpolated the bands from 120 irreducible k-points. The sums over the Fermi surface are at 300 K, without spin–orbit coupling. The plasma frequency is Drude's, unscreened. All electrons are taken to have one mean free path λ, which isn't calculated. Correlations that make electrons heavier are left out."], "structure": {"cell": {"a": 6.352}, "sites": [["Mg", "8c", 0.25, 0.25, 0.25], ["Ir", "4a", 0, 0, 0], ["Ag", "4b", 0.5, 0.5, 0.5]], "relaxed_in": "r²SCAN", "starting_structure": "a calculated one from the Materials Project"}, "values": {"plasma_frequency_eV": 6.39, "rms_fermi_velocity_1e5_m_per_s": 8.65, "resistivity_times_mean_free_path_1e-16_ohm_m2": 11.0}, "ground_state": {"method": "r²SCAN", "program": "dft", "energy_above_hull_meV_per_atom": 16, "magnetic_order": "none"}, "notes_on_the_results": {"notes": ["On their own k-mesh, these sums have 0.33 states per eV and atom at the Fermi level.", "The remaining notes are on the crystal's structure and ground state.", "The crystal lies 16 meV per atom above another structure of this formula, one from OQMD in space group P4/mmm."]}, "run_times": {"this_property": ["r²SCAN single point with band energies, 3 runs (4 atoms, 9×9×9 k-mesh): from 6 s (bands at 56 k-points) to 7 s (bands at 320 k-points) on 4 vCPUs (AMD EPYC), summing to 20 s.", "BoltzTraP2, band interpolation and Boltzmann transport, 2 runs (4 atoms, 3 bands): 6 s (120 irreducible k-points) and 7 s (56 irreducible k-points) on 4 vCPUs (AMD EPYC).", "Together these used 2.2 vCPU-minutes."]}}